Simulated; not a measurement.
{"formula": "CaZn(CO3)2", "space_group": "R-3", "property": "point defect", "of": {"defect": "Cl on O's site"}, "method": {"name": "r²SCAN supercell at one k-point, searched from several starting structures in PBEsol, corrected for its size, and set against HSE06's band edges", "program": "VASP 6.6.1, with our DFT code for the band edges and the permittivity, and pydefect 0.10.1 for the correction"}, "notes": ["Charges from +1 to −1 were calculated, in a supercell of 80 atoms whose images lie 9.6 Å apart. There, at one mean-value k-point, away from Γ, VASP relaxed eleven defect structures with PBEsol, and then, with r²SCAN, the best at each charge that the defect held. A relaxation stops, often at its first step in the second functional, once it is predicted to gain under 4 meV more in the first or 8 meV in the second, and that gain is counted. One that runs out of steps may have up to 50 meV left. The size correction (after Kumagai and Oba) uses a static permittivity of 8.0 to 9.9 by axis.", "The remaining notes are on the crystal's structure and ground state.", "The gap in r²SCAN is typically 20 to 30% too narrow, by our tests."], "caution": "Some of these results are doubtful; see the notes after them.", "values": {"host_band_gap_eV": 6.18, "stable_charges": [1, 0, -1], "transition_levels": [{"charges": "+1/0", "above_valence_band_eV": 3.99, "below_conduction_band_eV": 2.19}, {"charges": "0/-1", "above_valence_band_eV": 4.0, "below_conduction_band_eV": 2.18}], "formation_energy_with_fermi_level_at_valence_band_top_eV": {"+1": -0.19, "0": 3.8, "-1": 7.8}, "formation_energy_with_fermi_level_in_mid_gap_eV": 2.9, "growth_for_these_energies": {"favours_the_defect": "most", "chemical_potentials_from_elements_at_0_K_eV": {"Cl": -1.21, "O": -2.05}, "in_equilibrium_with": ["elemental C", "solid ZnCO₃ from the Materials Project", "solid CO₂ from the Materials Project", "solid ZnCl₂ from the Materials Project"]}, "unpaired_electrons": {"+1": 0, "0": 1, "-1": 0}, "capture_of_a_carrier": {"charge_before": 0, "captures": "hole", "zero_phonon_line_eV": 3.99, "relaxation_energy_eV": 2.52, "mean_phonon_energy_meV": 73, "huang_rhys_factor": 34.7, "classical_barrier_to_nonradiative_capture_eV": 0.21, "emission_peak_if_radiative_eV": 1.47, "emission_width_at_300_K_eV": 1.07}}, "structure": {"cell": {"a": 4.812, "c": 16.017}, "sites": [["Ca", "3a", 0, 0, 0], ["Zn", "3b", 0, 0, 0.5], ["C", "6c", 0, 0, 0.2423], ["O", "18f", 0.0275, 0.2799, 0.2436]], "relaxed_in": "r²SCAN", "starting_structure": "a calculated one from the Materials Project"}, "ground_state": {"method": "r²SCAN", "program": "our DFT code", "energy_above_hull_meV_per_atom": 1, "magnetic_order": "none"}, "notes_on_the_results": {"notes": ["Aligned by the mean electrostatic potential, HSE06's valence-band top lies 0.94 eV below r²SCAN's, and its conduction-band bottom 0.48 eV above r²SCAN's, whose gap is 4.75 eV with the supercell's settings. Unless it is said below, a deep level stays put while those edges move, so its depth changes by that edge's shift.", "At a charge of +1, it has 1 C at 1.79 Å, 1 Zn at 2.44 Å and 1 Ca at 2.68 Å, where O had 1 C at 1.29 Å, 1 Zn at 2.10 Å and 1 Ca at 2.36 Å. At a charge of 0, with one unpaired electron and 56% of the atoms' spin on one C, it has 1 C at 2.15 Å, 1 Zn at 2.33 Å and 2 Ca at 2.56 to 3.01 Å, where O had 1 C at 1.29 Å, 1 Zn at 2.10 Å and 1 Ca at 2.36 Å, and lies 0.4 Å off the site. At a charge of −1, it has 1 Zn at 2.26 Å, 2 Ca at 2.55 to 2.80 Å and 1 C at 2.62 Å, where O had 1 C at 1.29 Å, 1 Zn at 2.10 Å and 1 Ca at 2.36 Å, and lies 0.6 Å off the site, and one C atom has moved 1.1 Å away from the defect's site.", "At a charge of 0 the defect can capture a hole from the valence-band top, which frees 3.99 eV. The atoms then move, by 3.7 amu^½ Å in mass-weighted distance, and give 2.52 eV to phonons, so the emission peaks at 1.47 eV. Of that relaxation, 0.47 eV is the correction for the cell's size, mostly for the ions' polarisation beyond it. The motion and its forces are only those within the cell. By the forces that set off that motion, the phonons' mean energy is 73 meV, and so the Huang–Rhys factor is 35. That makes the band 1.01 eV wide at half its height in the cold, and 1.07 eV at 300 K. The two states' parabolas cross 0.21 eV up, which is the classical barrier to capture without light. Any error in HSE06's gap passes into these energies. Stiff modes rule the phonons' mean energy, so the Huang–Rhys factor is a lower bound. The hole is taken from its band's edge, though by this method it first traps itself in this crystal, by 0.79 eV, which would lower the zero-phonon line by as much. In our tests in GaN, this method's emission peaks were 0.15 to 0.9 eV too low.", "Cl₂ and O₂ are taken as no richer than at 1000 K and 1 bar, and all else is at 0 K. With the Fermi level less than 0.19 eV above the valence-band top its energy is below zero, so it would form until it had pushed the Fermi level back.", "The charge 0 is stable by only 0.01 eV, which is within this method's error, so it may not be stable at all. Only the nearest neighbours are listed, so longer bonds may be left out. HSE06 often makes so wide a gap too narrow, by a few tenths of an eV or, in the widest, by over 2 eV, so levels may lie further from one edge or both than is given, and one just inside the true gap may be missed. The edges' error also passes into the formation energies of charged states, and of those with a shallow or localised carrier."], "on_the_method": {"known_error": "Twenty donors' levels were 0.15 eV from measured ones on average, but the seven deeper than 0.1 eV were 0.4 off and the worst 1.4; formation energies were 0.5 eV off for Schottky and Frenkel pairs, nearly all in halides, and a like calculation of neutral oxygen vacancies was 0.8 eV off."}}, "run_times": {"this_property": ["Our DFT code, r²SCAN single point (10 atoms, 98 k-points): 5 s on 4 vCPUs (AMD EPYC).", "Our DFT code, HSE06 single point with band energies (10 atoms, 4×4×4 k-mesh, bands at 2 k-points): 18 s on 16 vCPUs (AMD EPYC).", "Our DFT code, r²SCAN single point with band energies (10 atoms, 196 k-points, bands at 4 k-points): 7 s on 4 vCPUs (AMD EPYC).", "Our DFT code, r²SCAN DFPT Γ-point phonons, permittivity and Born charges with their ground state (10 atoms, 98 k-points, further k-points of its own for the field's response): 14 s on 16 vCPUs (AMD EPYC).", "pydefect, finite-size charge corrections, 12 runs: 1 to 3 s each on 4 vCPUs (AMD EPYC), summing to 24 s.", "Its runs, timed or not, include those on the perfect crystal, and any on an element, but not those behind its hull of competing phases."]}}